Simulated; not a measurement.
{"formula": "Rh2GaSi", "space_group": "P4/mmm", "property": "plasma frequency and Fermi velocity", "method": {"name": "r²SCAN", "program": "The DFT code and BoltzTraP2 26.3.1", "known_error": "In our tests on 28 metals, its plasma frequencies missed the measured ones by 13% in the median and were mostly too high, most of all in the magnets Fe and FeSn, at 1.7 and 2.6 times the measured."}, "notes": ["BoltzTraP2 interpolated the bands from 324 irreducible k-points. The sums over the Fermi surface are at 300 K, without spin–orbit coupling. The plasma frequency is Drude's, unscreened. All electrons are taken to have one mean free path λ, which isn't calculated. Correlations that make electrons heavier are left out."], "structure": {"cell": {"a": 2.835, "c": 6.612}, "sites": [["Rh", "2g", 0, 0, 0.2785], ["Ga", "1c", 0.5, 0.5, 0], ["Si", "1d", 0.5, 0.5, 0.5]], "relaxed_in": "r²SCAN", "starting_structure": "a calculated one from the Alexandria database"}, "values": {"plasma_frequency_eV": 5.19, "rms_fermi_velocity_1e5_m_per_s": 6.47, "resistivity_times_mean_free_path_1e-16_ohm_m2": 14.0, "lowest_plasma_frequency_eV": 4.52, "highest_plasma_frequency_eV": 6.32, "resistivity_times_mean_free_path_along_best_axis_1e-16_ohm_m2": 9.89, "resistivity_times_mean_free_path_along_worst_axis_1e-16_ohm_m2": 17.6}, "ground_state": {"method": "r²SCAN", "program": "dft", "energy_above_hull_meV_per_atom": 84, "magnetic_order": "none"}, "notes_on_the_results": {"notes": ["The plasma frequency is 4.52 eV in the ab plane and 6.32 along c, with a root mean square of 5.19. On their own k-mesh, these sums have 0.33 states per eV and atom at the Fermi level.", "The resistivity times λ is 17.6 × 10⁻¹⁶ Ω m² in the ab plane and 9.89 along c, with a harmonic mean of 14.0."]}, "run_times": {"this_property": ["r²SCAN single point with band energies, 3 runs (4 atoms, 784 k-points): from 10 s (bands at 135 k-points) to 12 s (bands at 324 k-points) on 4 vCPUs, summing to 32 s.", "BoltzTraP2, band interpolation and Boltzmann transport, 2 runs (4 atoms): 12 s (6 bands, 324 irreducible k-points) and 13 s (4 bands, 135 irreducible k-points) on 4 vCPUs (AMD EPYC).", "Together these used 3.8 vCPU-minutes."]}}